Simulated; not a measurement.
{"material": "ZrO2 with Ho on 18.8% of the cation sites and compensating vacancies on 4.69% of the O sites, stress-free", "series": ["ZrO2 with 6 X on cation sites and 3 anion vacancies, in a cell of 32 formula units, stress-free: the element X changes", "Fluorite oxides with 6 Ho on cation sites and 3 anion vacancies, in a cell of 32 formula units, stress-free: the host changes", "ZrO2 with 2n Ho on cation sites and n anion vacancies, in a cell of 32 formula units, stress-free: the number n changes"], "method": "Plane-wave PAW DFT in our DFT code, with static nuclei, in a neutral periodic cell of 32 formula units, Zr26Ho6O61. Structures were searched with the learned potential PET-MAD, which also proposed the steps, and relaxed on r²SCAN+rVV10's forces at the k-point (¼, ¼, ¼). Values in r²SCAN, PBEsol and LDA are each relaxed again in that functional, on its own lattice, and HSE06's are single points on the r²SCAN+rVV10 structures. Energies, gaps and charges are taken on four k-points that include Γ, after a search for lower electronic states, which also tries spin in the main method, and in the others if the gap is narrow. A gap is between the last filled and the first empty level there, a defect's included. The smooth cutoff is centred at 570 eV, or 510 eV in HSE06. The cell's edges are free and its angles held. The polar phase's long axis is a, its polar and spacer layers alternate along b, and its polar axis is c. Space groups are those of the pure oxides. The starting state was tested for a plateau by relaxing its atoms further, towards 0.001 eV/Å, and then its cell if they moved, and any fall of over 0.5 meV per formula unit was kept. The reversed states and any minimum on a route weren't tested so. The cations are in one fixed quasi-random arrangement. The 4f shell of Ho is held in the core. VASP 6.6.1 repeated the r²SCAN+rVV10 points at (¼, ¼, ¼) and 600 eV. Coordinations are Hoppe's effective ones, with their weighted bond lengths. The dopants' and vacancies' sites aren't searched again in the reversed state, so it can differ in energy. Uniform reversal is a climbing elastic band on which the rows of anions along c are held in step, as is the ions' net shift along a and b. The atoms are otherwise free. A barrier is its top over the starting state. That top wasn't tested for a second unstable direction, so a lower way may lie beside it. The polarisation is half the charge that a reversal moves along c, by Berry phases. Those phases, and the images' and the reversed state's energies, are at (¼, ¼, ¼). The steepest slope is the field along c at which the band's own path would run downhill throughout. Nothing is relaxed in a field, so it only estimates the intrinsic coercive field. Real films switch by nuclei and moving walls, at lower fields.", "known_errors": ["The checks against measurements give mean differences, for r²SCAN+rVV10 unless another method is named. Our marks were set beforehand. A value's is in brackets, and changes between compositions or stresses have to be within 50% of their size, with 80% going the right way.", "The polarisation by the tetragonal route, against spontaneous ones inferred from Y-doped HfO2 films: 12% off on 3 values (mark 20%). This met our marks.", "That polarisation, against √3 times the remanent one of (111) HfO2 films with Ce, Y or Zr: 2.1 times as large on 5 values (mark 20%); the changes are 46% off; 2 of 2 go the right way. This missed our marks. A remanent value counts only the part of a film that is polar and switches.", "The steepest slope of a uniform reversal's energy against its polarisation, on the route where it's least, against the coercive fields along c of (111) HfO2 films with Ce, Y or Zr: 7.7 times as large on 5 values (mark 50%). This missed our marks. Films switch by nuclei and moving walls.", "Barriers have no measured values. Other dopants weren't checked, nor the effects of vacancies or strain.", "VASP's r²SCAN+rVV10 differs by 4% on 22 barriers (of 74 meV per formula unit on average).", "In undoped crystals, on 24 barriers (of 106 meV per formula unit on average), the differences from the RPA are 5% for r²SCAN+rVV10, 7% for r²SCAN, 5% for PBEsol, 9% for LDA and 12% for HSE06.", "The free path is searched twice, the second time harder, and the lower sound one is kept. ", "Our DFT code warns that the Berry phases' mesh is coarse, but 2×2×4 k-points changed 15 polarisations by 0.3% at most.", "Another quasi-random arrangement of the dopants changed 48 uniform barriers by 11% on average, and 37 meV per formula unit at most."], "doubts": ["Some of these results are doubtful; see the notes after them."], "starting_state": {"r²SCAN+rVV10": {"a_b_c_A": [5.24, 5.128, 5.163], "volume_per_cation_site_A3": 34.69, "by_element": {"Ho": {"coordination": 6.5, "bond_A": 2.278, "bader_charge_e": 2.19}, "Zr": {"coordination": 6.5, "bond_A": 2.143, "bader_charge_e": 2.68}, "O": {"coordination": 3.4, "bond_A": 2.161, "bader_charge_e": -1.36}}, "mean_anion_shifts_from_fluorite_A": {"tetragonal_along_a": 0.272, "polar_along_c": 0.179, "antipolar_along_c": 0.169}}, "gap_eV": {"r²SCAN+rVV10": 3.9, "HSE06": 5.02}}, "uniform_reversal": {"by the tetragonal structure": {"motion": "The threefold oxygens go back through their fluorite sites, and the same layers end polar.", "no_band_to_a_reversed_state": "In r²SCAN+rVV10 the reversed state relaxed to a structure nearer to the cubic phase. It ended 0.30 Å rms from the pure cubic phase, with 2 atoms over 0.7 Å from its sites, and 18% of the way to the polar phase.", "barrier_to_the_tetragonal_phase_meV_per_formula_unit": null, "r²SCAN+rVV10": {"tetragonal_minimum": "a distorted one, in which only 62% of the Hf and Zr that could have eight bonds keep them", "anions'_mean_travel_against_the_cations_A": 0.179, "effective_charge_of_an_anion_over_that_travel_e": -2.08, "images": {"charge_switched_uC_per_cm2": [0.0, 1.2, 6.8, 14.3, 23.4, 29.2, 32.8], "energy_meV_per_formula_unit": [0.0, -3.6, -2.4, -8.1, -25.2, -41.6, -51.0], "largest_force_left_eV_per_A": 0.03}}, "top": {"r²SCAN+rVV10": {"a_b_c_A": [5.24, 5.128, 5.163], "volume_per_cation_site_A3": 34.69, "by_element": {"Ho": {"coordination": 6.5, "bond_A": 2.278, "bader_charge_e": 2.19}, "Zr": {"coordination": 6.5, "bond_A": 2.143, "bader_charge_e": 2.68}, "O": {"coordination": 3.4, "bond_A": 2.161, "bader_charge_e": -1.36}}, "mean_anion_shifts_from_fluorite_A": {"tetragonal_along_a": 0.272, "polar_along_c": 0.179, "antipolar_along_c": 0.169}}, "gap_eV": {"r²SCAN+rVV10": 3.9, "HSE06": 5.02}}}, "with the layers changing roles": {"motion": "The spacer layers turn polar as the polar ones turn into spacers. Halfway is the Pbcn structure, or the tetragonal one where the antipolar shift vanishes.", "no_band_to_a_reversed_state": "In r²SCAN+rVV10 the reversed state relaxed to a structure nearer to the tetragonal phase. It ended 0.27 Å rms from the pure tetragonal phase, with 1 atom over 0.7 Å from its sites, and 14% of the way to the antipolar phase."}, "across the cation planes": {"motion": "The threefold oxygens go on through a plane of cations, by the Pbcm structure. That moves charge the opposite way to the other two routes.", "no_band_to_a_reversed_state": "In r²SCAN+rVV10 the reversed state relaxed to a structure nearer to the cubic phase. It ended 0.37 Å rms from the pure cubic phase, with 6 atoms over 0.7 Å from its sites, and 15% of the way to the polar phase."}}, "notes_on_the_results": {"doubts": ["The cell that is listed as the polar phase is strongly distorted, and lies 37% of the way to the tetragonal phase. The other energies count from it.", "Of two searches for the stress-free polar phase, before any neutral vacancy was added, the less distorted cell was kept, which lay 37% of the way to another phase or variant. The other, at 41%, was 8 meV per formula unit lower in r²SCAN+rVV10.", "In LDA, the polar phase relaxed to a structure nearer to the tetragonal phase. It ended 0.22 Å rms from the pure tetragonal phase, with 1 atom over 0.7 Å from its sites, and 13% of the way to the polar phase.", "The structure found as the top of the route by the tetragonal structure lies no higher than an end of its path in r²SCAN+rVV10 (0.0 meV per formula unit), HSE06 (0.0 meV per formula unit) and r²SCAN+rVV10 in VASP (0.0 meV per formula unit), so no barrier is given."]}, "run_times": ["tighter r²SCAN+rVV10 relaxations of the phases in our DFT code, 10 runs (93 atoms): 54 to 170 s each on 8 vCPUs (AMD EPYC 9755).", "one route's r²SCAN+rVV10 relaxations and elastic bands in our DFT code, with starts and steps from PET-MAD, 3 runs (93 atoms): 416 to 1,430 s each on 8 vCPUs (AMD EPYC 9755).", "r²SCAN+rVV10 single points in our DFT code, with a search for lower electronic states and Bader charges (93 atoms): 1,020 s on 8 vCPUs (AMD EPYC 9755).", "the phases, bands and saddle relaxed again in r²SCAN, in our DFT code, with steps from PET-MAD (93 atoms): 331 s on 8 vCPUs (AMD EPYC 9755).", "tighter r²SCAN relaxations of the phases in our DFT code (93 atoms): 243 s on 8 vCPUs (AMD EPYC 9755).", "r²SCAN single points in our DFT code, with a search for lower electronic states (93 atoms): 384 s on 8 vCPUs (AMD EPYC 9755).", "the phases, bands and saddle relaxed again in PBEsol, in our DFT code, with steps from PET-MAD (93 atoms): 186 s on 8 vCPUs (AMD EPYC 9755).", "tighter PBEsol relaxations of the phases in our DFT code (93 atoms): 165 s on 8 vCPUs (AMD EPYC 9755).", "PBEsol single points in our DFT code, with a search for lower electronic states (93 atoms): 269 s on 8 vCPUs (AMD EPYC 9755).", "the phases, bands and saddle relaxed again in LDA, in our DFT code, with steps from PET-MAD (93 atoms): 621 s on 8 vCPUs (AMD EPYC 9755).", "tighter LDA relaxations of the phases in our DFT code (93 atoms): 69 s on 8 vCPUs (AMD EPYC 9755).", "LDA single points in our DFT code, with a search for lower electronic states (93 atoms): 181 s on 8 vCPUs (AMD EPYC 9755).", "HSE06 single points in our DFT code, with a search for lower electronic states (93 atoms): 39 s on one H100.", "r²SCAN+rVV10 single points in our DFT code, with a search for lower electronic states and Berry phases (93 atoms): 453 s on 8 vCPUs (AMD EPYC 9755)."]}